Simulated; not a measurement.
{"material": "amorphous Al₇₇Si₁₂B₁₁ oxynitride with 33% N", "family": "silicate glasses and oxynitrides", "design": {"base": "Al", "second": "Si", "second_percent": 12, "third": "B", "third_percent": 11, "fourth": null, "fourth_percent": 0, "nitrogen": 33}, "nominal_atomic_percent": {"Al": 32.92, "B": 4.7, "N": 18.89, "O": 38.36, "Si": 5.13}, "method": "One cell of this glass, which learned potentials quenched from the melt and DFT then relaxed. One cell's values scatter about the glass's. Springs kept the hot anions from pairing. So fast a quench leaves more disorder than a real glass has, and the composition may really crystallise or unmix. VASP then calculated the cells in r²SCAN+rVV10 at one k-point, without spin. A cell counts as relaxed if no force is over 0.15 eV/Å. A learned potential proposes how the ions follow a strain or a field, and directions in which it slides are pinned. That can leave one cell's modulus a fifth too high. The moduli are Voigt's averages, an upper bound. Neighbours are counted within 1.32 times the cation's usual distance to its three nearest anions, and their means are over the cations. The mean bond length averages each kind of bond's median. The formation energy is from the elements' crystals and molecules, whose runs had their own cutoff and k-meshes, with no correction. The electrons' responses are plain r²SCAN's. The spectrum is of independent electrons on a finer mesh, with the empty bands raised by HSE06's shift. Tauc's line is fitted where α is 30,000 to 200,000 per cm, and no gap is given where it ends well below the cells' lowest transitions. The index is at 633 nm, from ε∞ in a finite field, with that spectrum's dispersion.", "check_against_measurements": {"summary": "Against measurements on dense films and bulk glasses of oxides and oxynitrides, this method's mean error, and its root-mean-square error in a change, were: density 1% low and 5% (45 cases); Young's modulus 18% low and 21% (29 cases); index 1% high and 3% (34 cases); dielectric constant κ 3% low and 37% (76 cases); Tauc gap 13% low and 23% (31 cases, and 1 with no value). Over amorphous materials of all sorts, they were 1% high and 2% for 50 bond lengths, and 1% high and 13% for 53 coordination numbers. No formation energy or thermal conductivity was compared.", "properties": {"density": {"bar": "met", "least_change_taken_as_resolved": "12%"}, "Young's modulus": {"bar": "missed, with an error in a change of 21% (23% among films), against a bar of 11% and 64% for predicting no change", "least_change_taken_as_resolved": "26%"}, "refractive index": {"bar": "missed, with an error in a change of 4.1% among films, against a bar of 3.5% and 19% for predicting no change", "least_change_taken_as_resolved": "7%"}, "dielectric constant κ": {"bar": "missed, with an error in a change of 37% (45% among films), against a bar of 15% and 90% for predicting no change", "least_change_taken_as_resolved": "57%"}, "Tauc gap": {"bar": "missed, with an error in a change of 23%, against a bar of 9% and 39% for predicting no change", "least_change_taken_as_resolved": "26%"}, "mean bond length": {"bar": "missed, with an error in a change of 2.7% among films, against a bar of 2% and 22% for predicting no change", "least_change_taken_as_resolved": "4%"}, "mean coordination number": {"bar": "missed, with an error in a change of 13% (15% among films), against a bar of 10% and 69% for predicting no change", "least_change_taken_as_resolved": "17%"}}}, "atoms_in_the_cell": {"Al": 32, "B": 4, "N": 18, "O": 37, "Si": 5}, "density_g_per_cm3": 3.097, "youngs_modulus_gpa": 189.683, "mean_coordination": 4.244, "mean_bond_length_angstrom": 1.804, "formation_energy_ev_per_atom": -2.49, "bulk_modulus_gpa": 131.204, "shear_modulus_gpa": 75.328, "failures": [], "structure_from_the_learned_potential": {"cubic_cell_side_angstrom": 10.067, "positions_angstrom": {"Al": [[7.539, 6.632, 4.535], [0.193, 3.389, 7.224], [3.903, 8.602, 10.006], [8.699, 7.565, 9.317], [7.492, 9.774, 5.681], [8.893, 3.238, 1.354], [0.708, 7.183, 4.594], [1.198, 5.44, 9.89], [1.084, 8.655, 9.526], [5.844, 0.086, 2.883], [4.506, 5.87, 1.174], [8.248, 0.598, 0.812], [5.908, 2.768, 1.273], [3.911, 1.542, 9.466], [0.409, 3.818, 4.162], [2.659, 8.213, 6.918], [7.009, 2.798, 8.195], [7.733, 3.454, 5.265], [0.967, 2.301, 0.049], [5.19, 8.622, 5.675], [4.856, 4.581, 8.918], [5.62, 2.013, 5.074], [6.278, 9.817, 8.66], [6.7, 7.93, 1.001], [8.777, 8.928, 3.081], [3.137, 1.956, 2.471], [2.941, 3.349, 4.91], [3.796, 7.476, 3.764], [2.87, 0.437, 4.833], [5.402, 4.71, 3.621], [9.347, 6.035, 2.233], [2.041, 5.177, 2.74]], "B": [[3.378, 6.231, 8.591], [4.018, 5.717, 6.012], [2.189, 4.575, 7.208], [7.232, 5.416, 0.422]], "N": [[1.697, 3.781, 6.144], [4.15, 7.039, 5.572], [2.314, 8.881, 0.783], [3.513, 5.262, 7.372], [3.453, 7.589, 8.477], [7.594, 1.191, 9.001], [3.913, 1.888, 4.636], [7.324, 9.385, 1.991], [2.073, 3.385, 3.213], [9.109, 7.213, 3.679], [9.415, 2.67, 5.248], [8.04, 6.522, 0.909], [3.311, 5.401, 9.84], [7.838, 5.219, 5.651], [9.429, 9.399, 9.46], [0.421, 1.764, 8.309], [4.795, 0.031, 9.581], [1.355, 0.825, 5.807]], "O": [[5.016, 4.172, 1.952], [6.302, 4.513, 7.856], [6.161, 9.644, 6.9], [6.256, 6.184, 3.412], [6.393, 3.323, 4.106], [7.579, 4.099, 0.428], [4.747, 8.961, 3.729], [1.23, 7.604, 6.146], [6.706, 2.405, 6.443], [6.953, 8.151, 5.206], [4.894, 1.457, 2.082], [1.073, 5.514, 4.196], [8.867, 0.375, 6.759], [4.214, 4.657, 5.073], [3.595, 6.026, 2.756], [1.773, 9.485, 8.049], [0.306, 3.906, 0.32], [9.217, 4.264, 2.815], [9.736, 1.64, 1.038], [2.64, 2.024, 0.632], [2.342, 0.423, 3.067], [0.42, 7.008, 9.373], [8.993, 10.018, 4.489], [7.005, 8.378, 9.385], [7.456, 2.045, 1.675], [3.603, 9.464, 6.033], [1.219, 4.658, 8.201], [0.981, 5.963, 1.591], [8.196, 6.519, 8.023], [2.039, 8.046, 3.536], [5.238, 2.875, 9.518], [5.909, 5.622, 10.064], [4.936, 7.649, 1.141], [3.051, 1.799, 7.948], [0.12, 9.282, 2.178], [6.489, 0.62, 4.475], [8.586, 3.802, 7.778]], "Si": [[1.702, 9.156, 2.28], [9.113, 0.626, 8.422], [1.766, 0.953, 7.476], [7.74, 5.215, 7.307], [9.809, 1.018, 5.444]]}}, "structure_relaxed_by_dft": {"cubic_cell_side_angstrom": 10.047, "positions_angstrom": {"Al": [[7.521, 6.618, 4.524], [0.199, 3.385, 7.211], [3.892, 8.589, 9.989], [8.677, 7.549, 9.294], [7.472, 9.758, 5.674], [8.873, 3.211, 1.371], [0.697, 7.167, 4.594], [1.185, 5.427, 9.872], [1.074, 8.637, 9.507], [5.824, 0.096, 2.866], [4.489, 5.851, 1.174], [8.251, 0.573, 0.822], [5.929, 2.779, 1.263], [3.91, 1.545, 9.454], [0.414, 3.812, 4.167], [2.667, 8.186, 6.896], [6.985, 2.792, 8.177], [7.719, 3.444, 5.233], [0.968, 2.307, 0.05], [5.178, 8.616, 5.659], [4.84, 4.575, 8.886], [5.606, 2.008, 5.063], [6.267, 9.798, 8.648], [6.676, 7.902, 0.999], [8.745, 8.903, 3.081], [3.141, 1.966, 2.468], [2.939, 3.348, 4.888], [3.777, 7.47, 3.75], [2.866, 0.433, 4.811], [5.395, 4.701, 3.607], [9.328, 6.014, 2.23], [2.035, 5.169, 2.733]], "B": [[3.366, 6.223, 8.578], [4.016, 5.71, 5.994], [2.194, 4.56, 7.19], [7.208, 5.402, 0.431]], "N": [[1.693, 3.777, 6.122], [4.132, 7.036, 5.568], [2.301, 8.862, 0.78], [3.519, 5.244, 7.354], [3.466, 7.578, 8.456], [7.58, 1.196, 8.988], [3.902, 1.887, 4.603], [7.303, 9.352, 1.988], [2.064, 3.381, 3.198], [9.089, 7.192, 3.671], [9.396, 2.66, 5.239], [8.03, 6.5, 0.9], [3.296, 5.388, 9.821], [7.836, 5.206, 5.626], [9.401, 9.378, 9.449], [0.426, 1.756, 8.292], [4.794, 0.033, 9.583], [1.353, 0.813, 5.793]], "O": [[5.005, 4.167, 1.942], [6.295, 4.514, 7.838], [6.144, 9.629, 6.893], [6.252, 6.175, 3.389], [6.381, 3.311, 4.084], [7.529, 4.07, 0.473], [4.728, 8.952, 3.716], [1.221, 7.581, 6.15], [6.689, 2.405, 6.427], [6.936, 8.132, 5.199], [4.891, 1.473, 2.069], [1.074, 5.509, 4.189], [8.847, 0.372, 6.747], [4.219, 4.647, 5.053], [3.585, 6.015, 2.754], [1.771, 9.455, 8.036], [0.279, 3.903, 0.323], [9.193, 4.251, 2.824], [9.731, 1.629, 1.038], [2.64, 2.036, 0.626], [2.333, 0.431, 3.052], [0.415, 6.992, 9.355], [8.967, 9.997, 4.479], [6.986, 8.354, 9.366], [7.455, 2.013, 1.693], [3.595, 9.456, 6.024], [1.224, 4.637, 8.193], [0.974, 5.953, 1.588], [8.186, 6.516, 7.99], [2.023, 8.035, 3.535], [5.239, 2.87, 9.489], [5.89, 5.617, 10.04], [4.915, 7.628, 1.141], [3.06, 1.786, 7.927], [0.101, 9.268, 2.176], [6.471, 0.614, 4.465], [8.574, 3.794, 7.762]], "Si": [[1.688, 9.146, 2.274], [9.093, 0.622, 8.408], [1.77, 0.94, 7.457], [7.734, 5.206, 7.28], [9.789, 1.013, 5.429]]}}, "run_times": ["melt and quench on the learned potential PET-MAD-S 1.6 (with VASP's single points, to correct its pressure), 6 runs (96 to 103 atoms): 3,891 to 6,661 s each on 4 vCPUs (AMD EPYC, Intel Xeon).", "r²SCAN+rVV10 relaxation in VASP, 6 runs (96 to 103 atoms): 209 to 370 s each on 16 vCPUs (AMD EPYC, Intel Xeon).", "r²SCAN response to a field in VASP, 4 runs (96 to 103 atoms): 714 to 1,274 s each on 16 vCPUs (AMD EPYC).", "r²SCAN+rVV10 force constants in VASP, 4 runs (96 to 103 atoms): 377 to 816 s each on 16 vCPUs (AMD EPYC).", "r²SCAN+rVV10 elastic constants in VASP, 6 runs (96 to 103 atoms): 508 to 796 s each on 16 vCPUs (AMD EPYC).", "HSE06 levels in VASP, 4 runs (96 to 103 atoms): 74 to 107 s each on 16 vCPUs (AMD EPYC).", "r²SCAN optical spectrum in VASP, 4 runs (96 to 103 atoms): 290 to 489 s each on 16 vCPUs (AMD EPYC)."]}